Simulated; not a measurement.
{"formula": "CoMoTeO6", "space_group": "P2_12_12", "property": "magnetic ordering temperature, exchange couplings and magnons", "method": {"name": "r²SCAN+U+rVV10 (U = 2.3 eV on Co and 2.7 eV on Mo) fit to collinear orders' energies, with a classical Monte Carlo", "program": "The DFT code and UppASD 6.0.2", "known_error": "On oxides and fluorides with a U it was mostly too low, and came within a quarter of the measured ordering temperature for 7 of 9 in our first test but only 1 of 11 in a second, where it gave 0.1 to 2 times the measured one, and it was far too high for a ferromagnetic iodide."}, "notes": ["The couplings are from the energies of collinear orders, with the relaxed crystal held. 16 runs were made, in cells of up to 36 atoms. The k-meshes have 24 to 48 points.", "The Curie–Weiss temperature is much rougher than an ordering temperature, and can have the wrong sign where couplings compete.", "A coupling's neighbours are the number of such pairs that an atom of its first site has, on average.", "With the same couplings, quantum spins S would have mean-field and Curie–Weiss temperatures (S + 1)/S times as large as these classical ones.", "With a U the couplings and magnons may still be too strong. Classical spins order too low, which can hide that in the temperature.", "The values leave out spin–orbit coupling.", "The remaining notes are on the crystal's structure and ground state.", "In our tests on oxides, the gap in r²SCAN with a U missed measured ones by 0.5 eV on average, and was about as often too wide as too narrow.", "r²SCAN+U+rVV10 can choose the wrong magnetic order, or give one to a crystal that really has none."], "caution": "Some of these results are doubtful; see the notes after them.", "structure": {"cell": {"a": 5.057, "b": 5.219, "c": 8.758}, "sites": [["Co", "2a", 0, 0, 0.0234], ["Mo", "2b", 0, 0.5, 0.6912], ["Te", "2b", 0, 0.5, 0.25], ["O", "4c", 0.1572, 0.711, 0.5722], ["O", "4c", 0.2195, 0.3183, 0.1098], ["O", "4c", 0.2448, 0.8146, 0.2034]], "relaxed_in": "r²SCAN+U+rVV10 (U = 2.3 eV on Co and 2.7 eV on Mo)", "starting_structure": "a measured one from the Crystallography Open Database"}, "values": {"neel_temperature_K": 18, "mean_field_temperature_K": 46, "curie_weiss_temperature_K": -52, "model_keeps_the_order": true, "magnon_bandwidth_meV": 7.8, "fastest_magnon_speed_km_per_s": 3.1, "mean_spins_with_what_they_induce_μB": {"Co": 3.0}, "chief_couplings": [{"pair": "Co–Co", "distance_Å": 3.66, "neighbours": 4, "spins": "opposed", "J_meV": -3.15}, {"pair": "Co–Co", "distance_Å": 5.06, "neighbours": 2, "spins": "parallel", "J_meV": -0.16}, {"pair": "Co–Co", "distance_Å": 5.22, "neighbours": 2, "spins": "parallel", "J_meV": -0.17}, {"pair": "Co–Co", "distance_Å": 7.27, "neighbours": 2, "spins": "parallel", "J_meV": -0.05}, {"pair": "Co–Co", "distance_Å": 8.76, "neighbours": 2, "spins": "parallel", "J_meV": 0.0}]}, "measured": ["The measured magnetic order is antiferromagnetic, doubling the 8.8 Å axis, at 5 K, by neutron diffraction, on a single crystal (Li et al., arXiv:2412.11233, 2024).", "The measured Néel temperature is 25 K, from the magnetic susceptibility, on a single crystal (Li et al., arXiv:2412.11233, 2024).", "A real order can be non-collinear, or repeat over a longer distance than any of the few arrangements that are calculated."], "ground_state": {"method": "r²SCAN+U+rVV10", "program": "dft", "energy_above_hull_meV_per_atom": 12, "magnetic_order": "antiferromagnetic"}, "notes_on_the_results": {"notes": ["They are fitted to E = −Σ J e·e over pairs of unit vectors, so a positive J favours parallel spins. There are 5 couplings, out to 8.8 Å, which take in those of longer bonds. The fit has no separate term for one bond within that reach. The fit misses the energies by 0.00 meV per spin, where those energies span 13 meV per spin.", "All of one atom's couplings add up to: Co +11.8 meV. In such a sum each counts as positive where it favours this order. In the model, parallel spins lie 13 meV per spin above this order, with the structure held.", "This order isn't quite stable in the model, but cooling it in UppASD finds nothing that is lower by a thousandth of its energy.", "Its layers or chains are hardly coupled, or their couplings cancel, and a lone layer or chain of such spins never quite orders. So the Monte Carlo's figure is only an estimate: the temperature at which the order spreads across the finite sample that was simulated, or across one of its layers. Whether and where the real crystal orders would depend on its anisotropy and on quantum fluctuations, which are left out.", "The magnons are from linear spin-wave theory without anisotropy. The long waves' speed in the slowest direction couldn't be settled."]}, "run_times": {"this_property": ["r²SCAN+U+rVV10 single point, 15 runs (spin-polarised): from 17 s (18 atoms, 48 k-points) to 2.3 min (36 atoms, 24 k-points) on 16 vCPUs, summing to 14 min.", "r²SCAN+U+rVV10 single point (18 atoms, 48 k-points, spin-polarised): 69 s on 4 vCPUs (Intel Xeon).", "UppASD, classical Heisenberg Monte Carlo temperature scan with the model's ground state and spin waves (2 spins and 12 couplings per cell, supercells of some thousands of spins): 50 s on 16 vCPUs (AMD EPYC).", "Together these used 3.9 vCPU-hours."]}}